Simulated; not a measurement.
{"formula": "GeTe", "space_group": "R3m", "property": "a dopant's or impurity's charge states, levels and formation energy", "of": {"defect": "interstitial B"}, "series": ["Guests between the atoms in GeTe (R3m)", "B between the atoms in different crystals"], "results": {"r²SCAN+rVV10": {"method": {"name": "r²SCAN+rVV10 supercell at one k-point, searched from several starting structures in PBEsol, corrected for its size, and set against HSE06's band edges, with the energies of the states that are stable or nearly so from a larger supercell of 100 atoms at four k-points", "program": "VASP 6.6.1 for the supercells and the alignment of the band edges, and our DFT code for the host's permittivities, gap in HSE06 and competing phases, with our own scripts for the search, the relaxations and the size correction", "known_error": "As it's run here, against 10 measured levels of interstitials (all in Si or Ge), this method was 0.08 eV off on average, or 7% of the gap (18% at worst), where guessing mid-gap is 27% off. Any that it didn't find in the gap (2) count as at its edge. That passed our mark. For impurities of all sorts it missed our pass mark in Ge, since it lacked over a fifth of the levels and it often mistook the change from one guest to another: 29 levels were 24% of the gap off on average, and mostly too high. The tests of the method as it's run here weren't blind: the calculation, and our rules for which values count, were refined after results on those cases had been seen, though nothing was fitted to them. Formation energies were checked only for 8 interstitial 3d metals in Si, and were 0.43 eV (16%) from measured ones on average, and mostly too low.", "formation_energies": "They are VASP's, all lowered by 0.01 eV, which is our DFT code's difference from it on single points at a charge of −2, each with its own elements. That is because VASP's PAW files here are lighter."}, "values": {"host_band_gap_in_HSE06_eV": 0.72, "stable_charges": null, "transition_levels": [{"charges": "+3/+1", "above_valence_band_eV": null, "below_conduction_band_eV": null}, {"charges": "+1/0", "above_valence_band_eV": null, "below_conduction_band_eV": null}, {"charges": "0/-1", "above_valence_band_eV": 0.28, "below_conduction_band_eV": 0.44}, {"charges": "-1/-2", "above_valence_band_eV": 0.34, "below_conduction_band_eV": 0.38}, {"charges": "-2/-3", "above_valence_band_eV": 0.45, "below_conduction_band_eV": 0.27}], "formation_energy_with_fermi_level_at_valence_band_top_eV": {"+3": 2.14, "+2": 2.64, "+1": null, "0": 2.86, "-1": 3.14, "-2": 3.48, "-3": 3.92}, "formation_energy_with_fermi_level_in_mid_gap_eV": null, "growth_for_these_energies": {"favours_the_defect": "most", "chemical_potentials_from_elements_at_0_K_eV": {"B": 0.0}, "in_equilibrium_with": ["elemental B"]}, "unpaired_electrons": {"+3": 0, "+1": 0, "0": 1, "-1": null, "-2": 1, "-3": 0}, "capture_of_a_carrier": {"check_of_the_relaxation_energy": {"method": "r²SCAN+rVV10 in VASP, on its own structures, corrected for each cell's size", "in_the_first_supercell_at_one_k_point_eV": 0.1, "in_100_atoms_with_four_k_points_eV": 0.08, "note": "With those four the defect's level is a partly filled band, which can hide a real Jahn–Teller distortion, so that cell's value may itself be too low."}, "charge_before": -1, "captures": "electron", "zero_phonon_line_eV": 0.38, "relaxation_energy_eV": 0.1, "mean_phonon_energy_meV": 20, "huang_rhys_factor": 5.0, "classical_barrier_to_nonradiative_capture_eV": 0.19, "emission_peak_if_radiative_eV": 0.28, "emission_width_at_300_K_eV": 0.17}}, "bader_charges": {"method": "Bader's partition of r²SCAN+rVV10's density in our DFT code, on VASP's structures and spins, in units of e. They are usually much smaller than formal charges.", "by_the_cell's_charge": {"+3": {"guest": -0.06, "nearest_neighbours": [{"element": "Ge", "count": 1, "mean_charge": 0.46, "in_the_perfect_crystal": 0.39}, {"element": "Te", "count": 3, "mean_charge": -0.21, "in_the_perfect_crystal": -0.39}]}, "0": {"guest": -0.37, "nearest_neighbours": [{"element": "Ge", "count": 3, "mean_charge": 0.39, "in_the_perfect_crystal": 0.39}, {"element": "Te", "count": 1, "mean_charge": -0.2, "in_the_perfect_crystal": -0.39}]}, "−1": {"guest": -0.43, "nearest_neighbours": [{"element": "Ge", "count": 3, "mean_charge": 0.37, "in_the_perfect_crystal": 0.39}, {"element": "Te", "count": 1, "mean_charge": -0.25, "in_the_perfect_crystal": -0.39}]}, "−2": {"guest": -0.5, "nearest_neighbours": [{"element": "Ge", "count": 3, "mean_charge": 0.35, "in_the_perfect_crystal": 0.39}, {"element": "Te", "count": 1, "mean_charge": -0.28, "in_the_perfect_crystal": -0.39}]}, "−3": {"guest": -0.55, "nearest_neighbours": [{"element": "Ge", "count": 3, "mean_charge": 0.32, "in_the_perfect_crystal": 0.39}, {"element": "Te", "count": 1, "mean_charge": -0.31, "in_the_perfect_crystal": -0.39}]}}}, "second_code": {"method": "Our DFT code repeated the stable states in r²SCAN+rVV10 as single points on VASP's structures and spins, with its own PAW files and its own energies of the elements. It then searched each for a lower electronic state, with the spin free and the atoms held. The structures, the band edges, any change in a larger supercell and any hydrogen-like estimate are taken from the first calculation, so those aren't checked.", "levels_above_valence_band": {"(0/−1)": {"VASP_eV": 0.28, "dft_eV": 0.29, "difference_as_percent_of_the_gap": 1.5}, "(−1/−2)": {"VASP_eV": 0.34, "dft_eV": 0.35, "difference_as_percent_of_the_gap": 1.4}, "(−2/−3)": {"VASP_eV": 0.45, "dft_eV": 0.45, "difference_as_percent_of_the_gap": 1.3}}, "search_by_charge": {"+3": "It found no state more than 0.05 eV lower.", "0": "It found no state more than 0.05 eV lower.", "−1": "It found no state more than 0.05 eV lower.", "−2": "It found no state more than 0.05 eV lower.", "−3": "It found no state more than 0.05 eV lower."}}, "g0w0": {"method": "Our DFT code ran G₀W₀ from r²SCAN, without spin–orbit coupling, on the host's own cell, with a k-mesh of 6×6×6, and on the defect's closed shells, with the supercell's 50 sites and one k-point. A closed shell's quasiparticle gives the level with the atoms held, and our own code corrects that for the cell's size, taking its charge as a point. VASP's energy of the relaxation that follows is added where an electron leaves, and subtracted where one arrives. A level that takes several electrons at once is the mean of its steps. These levels weren't converged in the cell's size or checked against measurements, and a d or f level can depend strongly on the functional from which G₀W₀ starts.", "host's_gap_eV": 0.72, "levels": {"(−2/−3)": {"r²SCAN+rVV10's_level_as_percent_of_HSE06's_gap": 62, "G₀W₀'s_level_above_its_valence_band_eV": 0.47, "as_percent_of_its_gap": 64, "steps": [{"from_charge": -3, "to_charge": -2, "G₀W₀'s_level_with_the_atoms_held_eV": 0.27, "r²SCAN+rVV10's_relaxation_energy_eV": 0.06, "change_in_a_larger_supercell_eV": 0.14}]}}}}, "HSE06": {"method": {"name": "HSE06 supercell at one k-point, with the atoms relaxed from where r²SCAN+rVV10 left them after a search in PBEsol, and corrected for its size, with r²SCAN+rVV10's changes of energy in a larger supercell of 100 atoms at four k-points", "program": "Our DFT code, after the semilocal runs in VASP 6.6.1, with our own scripts for the search, the relaxations and the size correction", "known_error": "As it's run here, against 9 measured levels of interstitials (all in Si or Ge), this method was 0.13 eV off on average, or 12% of the gap (28% at worst), where guessing mid-gap is 26% off. Any that it didn't find in the gap (2) count as at its edge. That missed our pass mark, since it lacked over a fifth of the levels. It gave no value for 1 more. For impurities of all sorts it missed our pass mark in Ge, since it lacked over a fifth of the levels and it often mistook the change from one guest to another: 30 levels were 24% of the gap off on average, and mostly too high. The tests of the method as it's run here weren't blind: the calculation, and our rules for which values count, were refined after results on those cases had been seen, though nothing was fitted to them."}, "values": {"host_band_gap_eV": 0.72, "stable_charges": null, "transition_levels": [{"charges": "+3/0", "above_valence_band_eV": null, "below_conduction_band_eV": null}, {"charges": "0/-1", "above_valence_band_eV": 0.28, "below_conduction_band_eV": 0.44}, {"charges": "-1/-2", "above_valence_band_eV": 0.32, "below_conduction_band_eV": 0.4}, {"charges": "-2/-3", "above_valence_band_eV": 0.45, "below_conduction_band_eV": 0.27}], "capture_of_a_carrier": {"check_of_the_relaxation_energy": {"method": "r²SCAN+rVV10 in VASP, on its own structures, corrected for each cell's size", "in_the_first_supercell_at_one_k_point_eV": 0.1, "in_100_atoms_with_four_k_points_eV": 0.08, "note": "With those four the defect's level is a partly filled band, which can hide a real Jahn–Teller distortion, so that cell's value may itself be too low."}, "charge_before": -1, "captures": "electron", "zero_phonon_line_eV": 0.4, "relaxation_energy_eV": 0.1, "mean_phonon_energy_meV": 23, "huang_rhys_factor": 4.6, "classical_barrier_to_nonradiative_capture_eV": 0.21, "emission_peak_if_radiative_eV": 0.29, "emission_width_at_300_K_eV": 0.18}}}, "DD-RSH-CAM": {"method": {"name": "DD-RSH-CAM supercell at one k-point, with the atoms relaxed from where r²SCAN+rVV10 left them after a search in PBEsol, and corrected for its size, with r²SCAN+rVV10's changes of energy in a larger supercell of 100 atoms at four k-points", "program": "Our DFT code, after the semilocal runs in VASP 6.6.1, with our own scripts for the search, the relaxations and the size correction", "known_error": "As it's run here, against 9 measured levels of interstitials (all in Si or Ge), this method was 0.23 eV off on average, or 20% of the gap (54% at worst), and mostly too high, where guessing mid-gap is 26% off. Any that it didn't find in the gap (2) count as at its edge. That missed our pass mark, since it lacked over a fifth of the levels. It gave no value for 1 more. For impurities of all sorts it missed our pass mark in Ge, since it lacked over a fifth of the levels and it often mistook the change from one guest to another: 30 levels were 23% of the gap off on average, and mostly too high. The tests of the method as it's run here weren't blind: the calculation, and our rules for which values count, were refined after results on those cases had been seen, though nothing was fitted to them."}, "values": {"host_band_gap_eV": 0.54, "stable_charges": null, "transition_levels": [{"charges": "+3/0", "above_valence_band_eV": null, "below_conduction_band_eV": null}, {"charges": "0/-1", "above_valence_band_eV": 0.19, "below_conduction_band_eV": 0.34}, {"charges": "-1/-2", "above_valence_band_eV": 0.23, "below_conduction_band_eV": 0.3}, {"charges": "-2/-3", "above_valence_band_eV": 0.36, "below_conduction_band_eV": 0.18}], "capture_of_a_carrier": {"check_of_the_relaxation_energy": {"method": "r²SCAN+rVV10 in VASP, on its own structures, corrected for each cell's size", "in_the_first_supercell_at_one_k_point_eV": 0.1, "in_100_atoms_with_four_k_points_eV": 0.08, "note": "With those four the defect's level is a partly filled band, which can hide a real Jahn–Teller distortion, so that cell's value may itself be too low."}, "charge_before": -1, "captures": "electron", "zero_phonon_line_eV": 0.3, "relaxation_energy_eV": 0.09, "mean_phonon_energy_meV": null, "huang_rhys_factor": null, "classical_barrier_to_nonradiative_capture_eV": null, "emission_peak_if_radiative_eV": 0.21, "emission_width_at_300_K_eV": 0.16}}}}, "agreement": "This defect has no settled list of stable charges in r²SCAN+rVV10, HSE06 or DD-RSH-CAM, so the functionals aren't compared on those, or on whether it has donor or acceptor levels. Of the levels that can be compared, (−2/−3) differs most: r²SCAN+rVV10, HSE06 and DD-RSH-CAM put it 62%, 62% and 67% of the way up their gaps, and differ by 5% of the gap. Levels that aren't settled in r²SCAN+rVV10, HSE06 and DD-RSH-CAM are left out of this comparison, and may differ more. These results aren't independent: the hybrids start from r²SCAN+rVV10's structures and spins, or from each other's, and try no other charge, and r²SCAN+rVV10 takes HSE06's band edges.", "explaining_quantities": {"about": "These are for the first supercell, and the charges that came out stable, except those whose energy is only an estimate. Each functional relaxes from the last one's structure, and stops once it's predicted to gain under 8 meV more (16 in r²SCAN, after its first step), so distances may be a few hundredths of an Å off its own minimum, or still the last one's. One k-point can split bonds that should be equal, by as much as 6% for a soft centre in a narrow gap, and so a splitting of that size doesn't show a real distortion. A guest's move off its site may be false too. Orbitals are Kohn–Sham ones at the supercell's one k-point, which misses the band edges, and count from that functional's own valence-band top with no correction for the cell's charge, so they aren't transition levels. The nearest atoms needn't all be bonded.", "host_band_edges_on_r²SCAN+rVV10's_structure_with_the_mean_potentials_aligned": {"r²SCAN+rVV10": {"valence_band_top_eV": 0.0, "conduction_band_bottom_eV": 0.52}, "HSE06": {"valence_band_top_eV": -0.11, "conduction_band_bottom_eV": 0.61}}, "host_static_permittivity_in_r²SCAN_principal_values": [39.2, 105.8, 105.8], "r²SCAN+rVV10": {"moments_and_shares": "within VASP's atomic spheres", "by_charge": {"+3": {"is_settled": false, "nearest_atoms_Å": {"Ge": [2.07], "Te": [2.28, 2.33, 2.33]}, "largest_move_of_a_host_atom_Å": 0.61, "the_cell's_moment_μB": 0, "highest_filled_orbital": {"eV": -0.46, "percent_on_the_guest": 0}, "lowest_empty_orbital": {"eV": 0.5, "percent_on_the_guest": 6}}, "0": {"is_settled": false, "nearest_atoms_Å": {"Te": [2.12], "Ge": [2.16, 2.18, 2.19]}, "largest_move_of_a_host_atom_Å": 0.78, "the_cell's_moment_μB": 1, "moment_on_the_guest_μB": 0.1, "highest_filled_orbital": {"eV": 0.04, "percent_on_the_guest": 9}, "lowest_empty_orbital": {"eV": 0.24, "percent_on_the_guest": 11}}, "-1": {"is_settled": false, "nearest_atoms_Å": {"Ge": [2.14, 2.15, 2.15], "Te": [2.14]}, "largest_move_of_a_host_atom_Å": 0.78, "the_cell's_moment_μB": 2, "moment_on_the_guest_μB": 0.21, "highest_filled_orbital": {"eV": 0.01, "percent_on_the_guest": 11}, "lowest_empty_orbital": {"eV": 0.25, "percent_on_the_guest": 11}}, "-2": {"is_settled": false, "nearest_atoms_Å": {"Ge": [2.11, 2.11, 2.13], "Te": [2.14]}, "largest_move_of_a_host_atom_Å": 0.79, "the_cell's_moment_μB": 1, "moment_on_the_guest_μB": 0.1, "highest_filled_orbital": {"eV": 0.08, "percent_on_the_guest": 9}, "lowest_empty_orbital": {"eV": 0.25, "percent_on_the_guest": 11}}, "-3": {"is_settled": false, "nearest_atoms_Å": {"Ge": [2.08, 2.08, 2.11], "Te": [2.15]}, "largest_move_of_a_host_atom_Å": 0.78, "the_cell's_moment_μB": 0, "highest_filled_orbital": {"eV": 0.05, "percent_on_the_guest": 9}, "lowest_empty_orbital": {"eV": 0.7, "percent_on_the_guest": 0}}}}, "HSE06": {"moments_and_shares": "Hirshfeld's and Voronoi's, in our DFT code", "by_charge": {"+3": {"is_settled": false, "nearest_atoms_Å": {"Ge": [2.06], "Te": [2.27, 2.31, 2.32]}, "largest_move_of_a_host_atom_Å": 0.61, "the_cell's_moment_μB": 0, "highest_filled_orbital": {"eV": -0.53, "percent_on_the_guest": 1}, "lowest_empty_orbital": {"eV": 0.77, "percent_on_the_guest": 5}}, "0": {"is_settled": false, "nearest_atoms_Å": {"Te": [2.12], "Ge": [2.16, 2.18, 2.18]}, "largest_move_of_a_host_atom_Å": 0.78, "the_cell's_moment_μB": 1, "moment_on_the_guest_μB": 0.13, "highest_filled_orbital": {"eV": 0.01, "percent_on_the_guest": 10}, "lowest_empty_orbital": {"eV": 0.41, "percent_on_the_guest": 12}}, "-1": {"is_settled": false, "nearest_atoms_Å": {"Te": [2.13], "Ge": [2.14, 2.14, 2.14]}, "largest_move_of_a_host_atom_Å": 0.79, "the_cell's_moment_μB": 2, "moment_on_the_guest_μB": 0.27, "highest_filled_orbital": {"eV": 0.0, "percent_on_the_guest": 11}, "lowest_empty_orbital": {"eV": 0.44, "percent_on_the_guest": 13}}, "-2": {"is_settled": false, "nearest_atoms_Å": {"Ge": [2.1, 2.1, 2.13], "Te": [2.13]}, "largest_move_of_a_host_atom_Å": 0.79, "the_cell's_moment_μB": 1, "moment_on_the_guest_μB": 0.13, "highest_filled_orbital": {"eV": 0.05, "percent_on_the_guest": 10}, "lowest_empty_orbital": {"eV": 0.46, "percent_on_the_guest": 12}}, "-3": {"is_settled": false, "nearest_atoms_Å": {"Ge": [2.07, 2.07, 2.1], "Te": [2.14]}, "largest_move_of_a_host_atom_Å": 0.79, "the_cell's_moment_μB": 0, "highest_filled_orbital": {"eV": 0.01, "percent_on_the_guest": 10}, "lowest_empty_orbital": {"eV": 1.01, "percent_on_the_guest": 0}}}}, "DD-RSH-CAM": {"moments_and_shares": "Hirshfeld's and Voronoi's, in our DFT code", "by_charge": {"+3": {"is_settled": false, "nearest_atoms_Å": {"Ge": [2.06], "Te": [2.28, 2.32, 2.33]}, "largest_move_of_a_host_atom_Å": 0.63, "the_cell's_moment_μB": 0, "highest_filled_orbital": {"eV": -0.51, "percent_on_the_guest": 1}, "lowest_empty_orbital": {"eV": 0.56, "percent_on_the_guest": 4}}, "0": {"is_settled": false, "nearest_atoms_Å": {"Te": [2.12], "Ge": [2.16, 2.18, 2.18]}, "largest_move_of_a_host_atom_Å": 0.8, "the_cell's_moment_μB": 1, "moment_on_the_guest_μB": 0.12, "highest_filled_orbital": {"eV": 0.02, "percent_on_the_guest": 10}, "lowest_empty_orbital": {"eV": 0.27, "percent_on_the_guest": 11}}, "-1": {"is_settled": false, "nearest_atoms_Å": {"Te": [2.13], "Ge": [2.14, 2.14, 2.14]}, "largest_move_of_a_host_atom_Å": 0.8, "the_cell's_moment_μB": 2, "moment_on_the_guest_μB": 0.23, "highest_filled_orbital": {"eV": 0.0, "percent_on_the_guest": 10}, "lowest_empty_orbital": {"eV": 0.28, "percent_on_the_guest": 11}}, "-2": {"is_settled": false, "nearest_atoms_Å": {"Ge": [2.1, 2.1, 2.13], "Te": [2.14]}, "largest_move_of_a_host_atom_Å": 0.81, "the_cell's_moment_μB": 1, "moment_on_the_guest_μB": 0.12, "highest_filled_orbital": {"eV": 0.04, "percent_on_the_guest": 10}, "lowest_empty_orbital": {"eV": 0.29, "percent_on_the_guest": 11}}, "-3": {"is_settled": false, "nearest_atoms_Å": {"Ge": [2.08, 2.08, 2.11], "Te": [2.15]}, "largest_move_of_a_host_atom_Å": 0.8, "the_cell's_moment_μB": 0, "highest_filled_orbital": {"eV": 0.01, "percent_on_the_guest": 9}, "lowest_empty_orbital": {"eV": 0.73, "percent_on_the_guest": 0}}}}}, "structure": {"host": {"relaxed_in": "r²SCAN+rVV10", "relaxed_by": "our DFT code", "cell": {"a": 4.171, "c": 10.808}, "sites": [["Ge", "3a", 0, 0, 0], ["Te", "3a", 0, 0, 0.4678]], "starting_structure": "a calculated one from the Materials Project"}, "defect_in_r²SCAN+rVV10": {"supercell_vectors_Å": [[0.0, 0.0, -10.808], [10.428, 6.021, -3.603], [0.0, -12.042, -3.603]], "the_16_nearest_atoms_from_the_guest_by_charge_Å": {"+3, not settled": [["Ge", 0.0, -0.01, 2.07], ["Te", 1.9, 1.09, -0.63], ["Te", -1.93, 1.12, -0.65], ["Te", 0.0, -2.24, -0.65], ["Ge", 2.09, -1.25, -2.29], ["Ge", -0.03, 2.44, -2.29], ["Ge", -2.15, -1.25, -2.33], ["Te", 0.0, 2.47, 3.06], ["Te", 2.15, -1.25, 3.05], ["Te", -2.1, -1.22, 3.1], ["Te", -0.02, -0.01, -4.18], ["Ge", 2.05, 3.56, 1.43], ["Ge", 4.11, -0.02, 1.43], ["Ge", -2.14, 3.55, 1.42], ["Ge", 2.01, -3.64, 1.42], ["Ge", -4.2, 0.0, 1.43]], "0, not settled": [["Te", -0.02, -0.01, -2.12], ["Ge", -1.75, -1.02, 0.75], ["Ge", 0.01, 1.99, 0.9], ["Ge", 1.73, -0.99, 0.9], ["Te", -2.17, 1.18, 2.43], ["Te", -0.05, -2.47, 2.44], ["Te", 2.14, 1.23, 2.48], ["Ge", -2.37, 1.31, -2.99], ["Ge", -0.05, -2.71, -2.99], ["Ge", 2.25, 1.29, -3.1], ["Te", 2.03, 3.53, -1.3], ["Te", 4.07, -0.02, -1.3], ["Te", -2.07, 3.54, -1.29], ["Ge", -0.02, -0.01, 4.3], ["Te", 2.03, -3.57, -1.29], ["Te", -4.14, -0.01, -1.32]], "-1, not settled": [["Ge", -1.73, -1.0, 0.75], ["Te", 0.0, 0.0, -2.14], ["Ge", -0.04, 1.99, 0.8], ["Ge", 1.7, -1.04, 0.8], ["Te", -0.03, -2.47, 2.43], ["Te", -2.15, 1.21, 2.43], ["Te", 2.15, 1.24, 2.43], ["Ge", -0.02, -2.66, -3.02], ["Ge", -2.31, 1.32, -3.02], ["Ge", 2.25, 1.3, -3.16], ["Ge", 0.0, 0.0, 4.25], ["Te", -2.04, -3.55, -1.33], ["Te", -4.09, 0.02, -1.33], ["Te", 2.07, -3.53, -1.32], ["Te", -2.03, 3.56, -1.32], ["Te", 4.12, 0.02, -1.33]], "-2, not settled": [["Ge", 0.01, 1.95, 0.8], ["Ge", 1.69, -0.97, 0.8], ["Ge", -1.74, -1.01, 0.69], ["Te", -0.02, -0.01, -2.14], ["Te", -2.15, 1.19, 2.46], ["Te", -0.04, -2.46, 2.47], ["Te", 2.19, 1.27, 2.46], ["Ge", 0.01, -2.66, -3.03], ["Ge", -2.3, 1.34, -3.03], ["Ge", 2.22, 1.29, -3.18], ["Ge", -0.02, 0.0, 4.25], ["Te", -4.07, 0.04, -1.32], ["Te", -2.01, -3.54, -1.32], ["Te", 2.09, -3.51, -1.3], ["Te", -2.01, 3.57, -1.31], ["Te", 4.13, 0.02, -1.3]], "-3, not settled": [["Ge", -0.07, 1.95, 0.73], ["Ge", 1.65, -1.03, 0.74], ["Ge", -1.73, -1.0, 0.69], ["Te", -0.04, -0.04, -2.15], ["Te", -2.17, 1.2, 2.48], ["Te", -0.04, -2.49, 2.48], ["Te", 2.19, 1.25, 2.46], ["Ge", -2.28, 1.31, -3.05], ["Ge", 0.01, -2.66, -3.04], ["Ge", 2.2, 1.26, -3.25], ["Ge", 0.01, -0.01, 4.22], ["Te", -4.06, 0.03, -1.3], ["Te", -2.0, 3.55, -1.3], ["Te", -1.99, -3.55, -1.3], ["Te", 2.09, -3.53, -1.3], ["Te", 2.11, 3.57, -1.31]]}}}, "notes": {"on all the methods": ["Charges from +3 to −3 were calculated, in a supercell of 50 atoms whose images lie 10.8 Å apart. There, at one mean-value k-point, away from Γ, VASP relaxed 159 defect structures with PBEsol, and then, with r²SCAN+rVV10, the best at each charge that the defect held. A relaxation stops, often at its first step in the second functional, once it is predicted to gain under 4 meV more in the first or 8 meV in the second (16 after its first step), and that gain is counted. One that runs out of steps may have up to 50 meV left. The size correction (after Kumagai and Oba) uses a static permittivity of 39 to 106 by axis. Of the structures in PBEsol, 84 began from random places, at charges of +3, +2, +1, 0, −1, −2 and −3, and ten of these came to no usable end. Where PBEsol left other forms near the best there, the lowest few were relaxed in r²SCAN+rVV10 too. Last, six in PBEsol began from the best structure of a nearby charge. That stage, with its finds carried to nearby charges, lowered the first supercell's own state by 0.18 eV at +1, 0.41 eV at 0, 0.23 eV at −1, 0.35 eV at −2 and 0.20 eV at −3. Since the first supercell's size can decide between close structures, one more of them, at a charge of +3, was relaxed in r²SCAN+rVV10 in a larger one too. No clearly lower state came of that.", "Only its likeliest places and some random ones were calculated, so a lower one may have been missed.", "A guest that takes a host atom's site, and leaves that atom between the others, can count as this defect too, but the search often misses such forms. The values aren't compared with those of the two as separate defects, which may cost less.", "Only the nearest neighbours are listed, so longer bonds may be left out.", "Every value leaves out spin–orbit coupling, which in r²SCAN+rVV10 narrows the host's gap by 0.10 eV (20%).", "The host was relaxed with its symmetry kept. On a coarser k-mesh that both codes took, VASP's gap with the supercell's PAW files differs from our DFT code's in HSE06 by −0.020 eV (−2.7%), and in DD-RSH-CAM by +0.030 eV (+5.5%).", "DD-RSH-CAM's share of exact exchange comes from the electronic permittivity in r²SCAN, and wasn't made self-consistent. Fitted to the screening in the random-phase approximation on r²SCAN's bands, its inverse range is 1.21 Å⁻¹.", "The search can still miss a lower structure. In 91 settled defects of a random sample, twelve further random starting structures at each charge that they held lowered the least energy at some Fermi level by over 0.1 eV in 11, in r²SCAN's first supercell. The median of those falls was 0.4 eV (17% of the gap), and the largest 1.9 eV. Counting unstable charges too, 27 of 424 states fell by over 0.1 eV. This record's values include no such further random structures.", "At a charge of +1, 0, −1, −2 and −3, the stage with random starts replaced the search's earlier state, for a gain of under 0.5 eV. That earlier state didn't go on to any larger supercell or hybrid, where it could be the lower. ", "To scale any error here, 0.1 eV is 14% of this crystal's gap in HSE06. The tests and other runs of ours that the methods' notes cite mostly used earlier builds of the programs."], "on r²SCAN+rVV10": ["Aligned by the mean electrostatic potential, HSE06's valence-band top lies 0.11 eV below r²SCAN+rVV10's, and its conduction-band bottom 0.09 eV above r²SCAN+rVV10's, whose gap is 0.52 eV with the supercell's settings. Unless it is said below, a deep level stays put while those edges move, so its depth changes by that edge's shift.", "With r²SCAN+rVV10, VASP also relaxed the states that are stable or nearly so in a larger supercell, of 100 atoms whose images lie 14.0 Å apart, and corrected them likewise. That changed their energies by −0.07 eV at +3, −0.07 eV at +2, +0.14 eV at +1, +0.05 eV at 0, +0.08 eV at −1, +0.11 eV at −2 and +0.25 eV at −3. In that cell they and the perfect crystal were last relaxed with four k-points in place of one, which by itself changed their energies by up to 0.20 eV, except that a state with a trapped or a widely spread carrier kept one, and takes that change from a state without it. One k-point had distorted the perfect crystal there, by 0.05 Å (root mean square), which the four undid. The first supercell keeps such a distortion, of 0.03 Å in r²SCAN+rVV10, so its structures are less sure. The results include those changes, while the structures and the relaxation that follows a capture are the first cell's. Any other charge takes the change of the nearest one that was repeated. Counting from the valence-band top, the first cell alone gave (+3/0) at 0.20 eV; (0/−1) at 0.25 eV; (−1/−3) at 0.31 eV. Not all of that is settled. A still larger cell might move (−2/−3) and the formation energy by up to as much again, either way.", "At a charge of +3, it has 1 Ge at 2.07 Å and 3 Te at 2.28 to 2.33 Å. At a charge of 0, with one unpaired electron, it has 1 Te at 2.12 Å and 3 Ge at 2.16 to 2.19 Å, and one Te atom has moved 0.8 Å away from it. At a charge of −1, with two unpaired electrons and 34% of the atoms' spin on one B and two Ge, it has 3 Ge at 2.14 Å and 1 Te at 2.14 Å, and one Te atom has moved 0.8 Å away from it. At a charge of −2, with one unpaired electron and 40% of the atoms' spin on one B and two Ge, it has 3 Ge at 2.11 Å and 1 Te at 2.14 Å, and one Te atom has moved 0.8 Å away from it. At a charge of −3, it has 3 Ge at 2.08 to 2.11 Å and 1 Te at 2.15 Å, and one Te atom has moved 0.8 Å away from it.", "At a charge of −1 the defect can capture an electron from the conduction-band bottom, which frees 0.38 eV. The atoms then move, by 2.0 amu^½ Å in mass-weighted distance, and give 0.10 eV to phonons, so the emission peaks at 0.28 eV. By the forces that set off that motion, the phonons' mean energy is 20 meV, and so the Huang–Rhys factor is 5.0. That makes the band 0.11 eV wide at half its height in the cold, and 0.17 eV at 300 K. The two states' parabolas cross 0.19 eV up, which is the classical barrier to capture without light. Any error in HSE06's gap passes into these energies. Stiff modes rule the phonons' mean energy, so the Huang–Rhys factor is a lower bound. In our tests of an earlier version of this method in GaN, emission peaks were 0.15 to 0.9 eV too low, or 4 to 26% of its gap.", "The spin isn't settled, since in the first supercell, with no unpaired electrons the charge of −1 lies only about 0.01 eV higher than with two. That near the conduction-band bottom, and at so high a charge, (−2/−3) may not lie in the gap at all, given the error of the correction for the cell's size.", "The closed shell at a charge of +1 came out unstable beside a stable open one, from whose structure it may not have been started. So a lower form or spin of it may have been missed, and its energy and levels aren't settled. That charge may be the lowest in mid-gap, so the energy there isn't settled.", "These numbers aren't settled, and are only for information. The charges that came out stable are +3, 0, −1, −2 and −3. With the Fermi level at the valence-band top, the formation energy came out at 2.98 eV at a charge of +1. Counted from the valence-band top, the runs put the level (+3/0) at 0.24 eV. In mid-gap the formation energy came out at 2.76 eV.", "The charges −1 and −2 are stable by 0.05 eV at most, which is within this method's error, so they may not all be stable. Its structure at a charge of +1 isn't described here, and may differ by bonds that are broken or made.", "The chemical potentials rest on energies at 0 K in r²SCAN+rVV10, by our DFT code, of the elements, the host and any competing phases, each relaxed within its symmetry and searched for lower magnetic states in small cells. Those phases were picked from lists of known and predicted crystals by earlier calculations and learned potentials' estimates, so one may have been missed. Unmeasured cells that seem to be only the host with a little of the guest weren't counted."], "on HSE06": ["Our DFT code then relaxed the perfect cell and eight of the defect's structures in HSE06, on the same lattice but without dispersion forces. The perfect cell's atoms moved by up to 0.01 Å, which gained 0.01 eV, and the defect's structures were given the same moves beforehand. The valence-band top and the gap of 0.72 eV are HSE06's by our DFT code for the crystal's own cell, whose atoms were relaxed likewise, but on a k-mesh and with its symmetry kept. That hardly changed the gap.", "The study in r²SCAN has these doubts. The closed shell at a charge of +1 came out unstable beside a stable open one, from whose structure it may not have been started. So a lower form or spin of it may have been missed, and its energy and levels aren't settled. That charge may be the lowest in mid-gap, so the energy there isn't settled. The hybrid started only from its structures, so a level beside a charge of +1 isn't settled here either.", "At each structure's end our DFT code searched for a lower electronic state, with the net spin free. The atoms were held in that search, so it can miss a state that is lower only once they have moved. For the states that count it found none more than 0.03 eV lower.", "With r²SCAN+rVV10, VASP also relaxed the states that are stable or nearly so in a larger supercell, of 100 atoms whose images lie 14.0 Å apart, and corrected them likewise. That changed their energies by −0.07 eV at +3, −0.07 eV at +2, +0.14 eV at +1, +0.05 eV at 0, +0.08 eV at −1, +0.11 eV at −2 and +0.25 eV at −3. In that cell they and the perfect crystal were last relaxed with four k-points in place of one, which by itself changed their energies by up to 0.20 eV, except that a state with a trapped or a widely spread carrier kept one, and takes that change from a state without it. One k-point had distorted the perfect crystal there, by 0.05 Å (root mean square), which the four undid. The first supercell keeps such a distortion, of 0.03 Å in r²SCAN+rVV10, so its structures are less sure. HSE06 wasn't run in that cell, and its energies at those charges are given the same changes. A still larger cell might move a level by up to as much again, either way. Any other charge takes the change of the nearest one that was repeated.", "As the Fermi level rises through the gap, the defect's charge seems to go from +3 to 0, then −1, then −2, then −3. (+3/0) isn't settled, and came out 0.27 eV above the valence-band top and 0.45 eV below the conduction-band bottom. It takes more than one electron at once (negative U), and there the charge +2 lies 0.22 eV higher and +1 lies 0.21 eV higher. (0/−1) lies 0.28 eV above the valence-band top and 0.44 eV below the conduction-band bottom. (−1/−2) lies 0.32 eV above the valence-band top and 0.40 eV below the conduction-band bottom. (−2/−3) lies 0.45 eV above the valence-band top and 0.27 eV below the conduction-band bottom.", "Counting from the valence-band top, the study from r²SCAN+rVV10's energies, in the same gap, has (+3/0) at 0.24 eV; (0/−1) at 0.28 eV; (−1/−2) at 0.34 eV; (−2/−3) at 0.44 eV. Not all of that study's levels are settled.", "At a charge of +3, it has 1 Ge at 2.06 Å and 3 Te at 2.27 to 2.32 Å. At a charge of 0, with one unpaired electron and 36% of the atoms' spin on one B and three Ge, it has 1 Te at 2.12 Å and 3 Ge at 2.16 to 2.18 Å, and one Te atom has moved 0.8 Å away from it. At a charge of −1, with two unpaired electrons and 37% of the atoms' spin on one B and three Ge, it has 1 Te at 2.13 Å and 3 Ge at 2.14 Å, and one Te atom has moved 0.8 Å away from it. At a charge of −2, with one unpaired electron and 37% of the atoms' spin on one B and two Ge, it has 3 Ge at 2.10 to 2.13 Å and 1 Te at 2.13 Å, and one Te atom has moved 0.8 Å away from it. At a charge of −3, it has 3 Ge at 2.07 to 2.10 Å and 1 Te at 2.14 Å, and one Te atom has moved 0.8 Å away from it.", "The defect's own relaxation in HSE06 gained 0.02 eV at +3, 0.03 eV at +2, 0.02 eV at +1, 0.02 eV at 0, 0.02 eV at −1, 0.03 eV at −2 and 0.03 eV at −3.", "At a charge of −1 the defect can capture an electron from the conduction-band bottom, which frees 0.40 eV. The atoms then move, by 2.1 amu^½ Å in mass-weighted distance, and give 0.10 eV to phonons, so the emission peaks at 0.29 eV. Of that relaxation, 0.02 eV is the correction for the cell's size, mostly for the ions' polarisation beyond it. The motion and its forces are only those within the cell. By the forces that set off that motion, the phonons' mean energy is 23 meV, and so the Huang–Rhys factor is 4.6. That makes the band 0.11 eV wide at half its height in the cold, and 0.18 eV at 300 K. The two states' parabolas cross 0.21 eV up, which is the classical barrier to capture without light. Any error in HSE06's gap passes into these energies. Stiff modes rule the phonons' mean energy, so the Huang–Rhys factor is a lower bound. This hybrid's light, as it's calculated here, wasn't checked against measurement.", "That near the valence-band top, and at so high a charge, (+3/0) may not lie in the gap at all, given the error of the correction for the cell's size. That near the conduction-band bottom, and at so high a charge, (−2/−3) may not lie in the gap at all, given the error of the correction for the cell's size.", "The charges −1 and −2 are stable by 0.07 eV at most, which is within this method's error, so they may not all be stable."], "on DD-RSH-CAM": ["Our DFT code then relaxed the perfect cell and eight of the defect's structures in DD-RSH-CAM, on the same lattice but without dispersion forces. The perfect cell's atoms moved by up to 0.01 Å, which gained 0.01 eV, and the defect's structures were given the same moves beforehand. The valence-band top and the gap of 0.54 eV are DD-RSH-CAM's by our DFT code for the crystal's own cell, whose atoms were relaxed likewise, but on a k-mesh and with its symmetry kept. That narrowed the gap by 0.01 eV. DD-RSH-CAM's share of exact exchange falls from 100% at short range to 3% at long range, which is the inverse of the crystal's electronic permittivity, and is half way between at 0.4 Å.", "The study in r²SCAN has these doubts. The closed shell at a charge of +1 came out unstable beside a stable open one, from whose structure it may not have been started. So a lower form or spin of it may have been missed, and its energy and levels aren't settled. That charge may be the lowest in mid-gap, so the energy there isn't settled. The hybrid started only from its structures, so a level beside a charge of +1 isn't settled here either.", "At each structure's end our DFT code searched for a lower electronic state, with the net spin free. The atoms were held in that search, so it can miss a state that is lower only once they have moved. For the states that count it found none more than 0.03 eV lower.", "With r²SCAN+rVV10, VASP also relaxed the states that are stable or nearly so in a larger supercell, of 100 atoms whose images lie 14.0 Å apart, and corrected them likewise. That changed their energies by −0.07 eV at +3, −0.07 eV at +2, +0.14 eV at +1, +0.05 eV at 0, +0.08 eV at −1, +0.11 eV at −2 and +0.25 eV at −3. In that cell they and the perfect crystal were last relaxed with four k-points in place of one, which by itself changed their energies by up to 0.20 eV, except that a state with a trapped or a widely spread carrier kept one, and takes that change from a state without it. One k-point had distorted the perfect crystal there, by 0.05 Å (root mean square), which the four undid. The first supercell keeps such a distortion, of 0.03 Å in r²SCAN+rVV10, so its structures are less sure. DD-RSH-CAM wasn't run in that cell, and its energies at those charges are given the same changes. A still larger cell might move a level by up to as much again, either way. Any other charge takes the change of the nearest one that was repeated.", "As the Fermi level rises through the gap, the defect's charge seems to go from +3 to 0, then −1, then −2, then −3. (+3/0) isn't settled, and came out 0.16 eV above the valence-band top and 0.37 eV below the conduction-band bottom. It takes more than one electron at once (negative U), and there the charge +2 lies 0.16 eV higher and +1 lies 0.14 eV higher. (0/−1) lies 0.19 eV above the valence-band top and 0.34 eV below the conduction-band bottom. (−1/−2) lies 0.23 eV above the valence-band top and 0.30 eV below the conduction-band bottom. (−2/−3) lies 0.36 eV above the valence-band top and 0.18 eV below the conduction-band bottom.", "Counting from the valence-band top, the study from r²SCAN+rVV10's energies, in HSE06's gap of 0.7 eV, has (+3/0) at 0.24 eV; (0/−1) at 0.28 eV; (−1/−2) at 0.34 eV; (−2/−3) at 0.44 eV. That puts (+3/0) 0.48 eV, (0/−1) 0.44 eV, (−1/−2) 0.38 eV and (−2/−3) 0.28 eV below HSE06's conduction-band bottom. Not all of that study's levels are settled.", "At a charge of +3, it has 1 Ge at 2.06 Å and 3 Te at 2.28 to 2.33 Å. At a charge of 0, with one unpaired electron and 32% of the atoms' spin on one B and three Ge, it has 1 Te at 2.12 Å and 3 Ge at 2.16 to 2.18 Å, and one Te atom has moved 0.8 Å away from it. At a charge of −1, with two unpaired electrons and 33% of the atoms' spin on one B and three Ge, it has 1 Te at 2.13 Å and 3 Ge at 2.14 Å, and one Te atom has moved 0.8 Å away from it. At a charge of −2, with one unpaired electron and 38% of the atoms' spin on one B, two Ge and one Te, it has 3 Ge at 2.10 to 2.13 Å and 1 Te at 2.14 Å, and one Te atom has moved 0.8 Å away from it. At a charge of −3, it has 3 Ge at 2.08 to 2.11 Å and 1 Te at 2.15 Å, and one Te atom has moved 0.8 Å away from it.", "The defect's own relaxation in DD-RSH-CAM gained 0.01 eV at +3, 0.01 eV at +2, 0.01 eV at +1, 0.01 eV at 0, 0.01 eV at −1, 0.01 eV at −2 and 0.01 eV at −3.", "At a charge of −1 the defect can capture an electron from the conduction-band bottom, which frees 0.30 eV. The atoms then move, by 2.0 amu^½ Å in mass-weighted distance, and give 0.09 eV to phonons, so the emission peaks at 0.21 eV. Of that relaxation, 0.02 eV is the correction for the cell's size, mostly for the ions' polarisation beyond it. The motion and its forces are only those within the cell. They relax too little within the cell for the phonons' energy to be told from noise, but by a classical estimate the band is 0.16 eV wide at half its height at 300 K. As it came, that energy is 21 meV, for a Huang–Rhys factor of 4.2, which is only for information. The two states' parabolas cross 0.13 eV up, which is the classical barrier to capture without light. Any error in DD-RSH-CAM's gap passes into these energies. With so little relaxation the barrier can't be told from noise either. This hybrid's light, as it's calculated here, wasn't checked against measurement.", "That near the valence-band top, and at so high a charge, (+3/0) may not lie in the gap at all, given the error of the correction for the cell's size. That near the conduction-band bottom, and at so high a charge, (−2/−3) may not lie in the gap at all, given the error of the correction for the cell's size.", "The charges −1 and −2 are stable by 0.06 eV at most, which is within this method's error, so they may not all be stable."]}, "run_times": ["HSE06 single point, with a search for lower states, in our DFT code (50 atoms): 12 s on one H200.", "HSE06 relaxation, with a search for lower states, in our DFT code, 9 runs (50 to 51 atoms): 11 to 30 s each on one H200.", "HSE06 band edges of the host in our DFT code (2 atoms): 6 s on 16 vCPUs (AMD EPYC).", "HSE06 relaxation of the host's own cell in our DFT code (2 atoms): 12 s on 8 vCPUs (AMD EPYC).", "HSE06 band edges of the host in our DFT code (2 atoms): 37 s on 8 vCPUs (Intel Xeon).", "DD-RSH-CAM single point, with a search for lower states, in our DFT code (50 atoms): 15 s on one H200.", "DD-RSH-CAM relaxation, with a search for lower states, in our DFT code, 9 runs (50 to 51 atoms): 16 to 28 s each on one H200.", "DD-RSH-CAM band edges of the host in our DFT code (2 atoms): 9 s on 16 vCPUs (AMD EPYC).", "DD-RSH-CAM relaxation of the host's own cell in our DFT code (2 atoms): 9 s on 8 vCPUs (AMD EPYC).", "DD-RSH-CAM band edges of the host in our DFT code (2 atoms): 42 s on 8 vCPUs (Intel Xeon).", "HSE06 single point, with a search for lower states, in our DFT code (51 atoms): 680 s on 8 vCPUs (Intel Xeon).", "DD-RSH-CAM single point, with a search for lower states, in our DFT code (51 atoms): 750 s on 8 vCPUs (Intel Xeon).", "HSE06 single point of a reference in our DFT code (12 atoms): 18 s on 8 vCPUs (AMD EPYC).", "r²SCAN+rVV10 single point, with a search for lower states, in our DFT code, 6 runs (50 to 51 atoms): 41 to 378 s each on 8 vCPUs (AMD EPYC, Intel Xeon).", "r²SCAN+rVV10 single point of a reference in our DFT code (12 atoms): 3 s on 8 vCPUs (AMD EPYC).", "G₀W₀ of the host in our DFT code (2 atoms): 43 s on 16 vCPUs (Intel Xeon).", "G₀W₀ of a doped supercell in our DFT code (51 atoms): 111 s on 16 vCPUs (AMD EPYC)."]}